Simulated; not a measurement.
{"formula": "SrGd2F8", "space_group": "C2/m", "property": "magnetocrystalline anisotropy and orbital moments", "method": {"name": "r²SCAN with spin–orbit coupling, in the projected form, by second variation, and then self-consistently", "program": "dft", "known_error": "On insulators of Gd and Eu in our tests, the results that passed our checks missed the measured anisotropy by up to 0.4 meV for each such atom. r²SCAN has no unique form for spins that can tilt. On 60 random magnets with small cells, in the DFT code but with older PAW data and coarser k-meshes, the spin–orbit part in its multicollinear form, which we trust less, differed from the projected form's by a median of 21%, and had the other sign for 6."}, "notes": ["These values belong to the calculated collinear order, which may well not be the real one, and another order would have others.", "A half-filled f shell has next to no orbital moment, so its own anisotropy is small. In our tests on gadolinium and on compounds of it and of europium, the results that passed our checks missed the measured anisotropy by up to 0.4 meV for each such atom in insulators, in r²SCAN, and by up to 1.8 in metals, in PBEsol.", "The anisotropy is for 0 K, and includes the dipolar energy. We haven't tested the orbital moments against measurements.", "The remaining notes are on the crystal's structure and ground state.", "The gap of a halide in r²SCAN is typically 25 to 35% too narrow, by our tests.", "r²SCAN can choose the wrong magnetic order, or give one to a crystal that really has none."], "caution": "The crystal's structure or ground state is in some doubt; see the notes after the results.", "structure": {"cell": {"a": 6.989, "b": 10.38, "c": 4.256, "beta": 102.39}, "sites": [["Sr", "2a", 0, 0, 0], ["Gd", "4h", 0, 0.3217, 0.5], ["F", "4g", 0, 0.2433, 0], ["F", "4i", 0.3752, 0, 0.201], ["F", "8j", 0.1885, 0.1343, 0.5729]], "relaxed_in": "r²SCAN", "starting_structure": "a calculated one, made by putting other elements into a structure from the Materials Project or the Crystallography Open Database and relaxing it with the learned potential PET-OMat"}, "values": {"anisotropy_constant_MJ_per_m3": 0.2, "anisotropy_energy_meV_per_magnetic_atom": 0.095, "easy_axis": "[−0.11 0 1]", "hard_axis": "[1 0 0.62]", "direction_is_clear_of_the_known_error": false, "orbital_moments_μB": {"spins along [−0.11 0 1]": {"Gd": 0.014}, "spins along b": {"Gd": 0.014}}}, "ground_state": {"method": "r²SCAN", "program": "dft", "energy_above_hull_meV_per_atom": 26, "magnetic_order": "antiferromagnetic", "kind_of_order_is_decided_in_this_method": false}, "notes_on_the_results": {"notes": ["In the calculated order, spins are opposed in all of the Gd–Gd pairs at 3.70 Å and in all at 3.80 Å. The real crystal's pattern can be another.", "Spin–orbit coupling is added to the collinear state by second variation, and then self-consistently. In r²SCAN the spin moments within atomic spheres are Gd ±6.86 μB. Without spin–orbit coupling, and on a rough k-mesh, the gap is about 6.3 eV. With the coupling, the narrowest in the self-consistent runs is 6.04 eV.", "The easiest direction comes out as [−0.11 0 1]. Spins along b cost 0.095 meV per magnetic atom more, and along [1 0 0.62], the hardest, 0.169. The barrier between the first two is K = 0.203 MJ/m³. K is less than semilocal functionals can miss by for half-filled f shells, so which direction is easier isn't settled.", "In meV per magnetic atom, the energy along b less that along [−0.11 0 1] is made of −0.026 from spin–orbit coupling in second variation, +0.000 from making it self-consistent and +0.121 from the dipolar fields between the atoms (without a sample's shape). Half the change in each element's spin–orbit energy is Sr +0.000, Gd −0.034, F +0.003. That splits what two elements cause together equally between them, and would add up to the first part if second order were exact.", "Orbital moments are means over a site's atoms, projected on orthogonalised (Löwdin) atomic orbitals, in second variation, and positive where parallel to the atom's spin.", "The dipolar part is summed over the spin density of the run without spin–orbit coupling. It leaves out each atom's field on itself, taking an atom to be all the points that lie nearest to it.", "In its projected form, r²SCAN sees the spin density only along the direction that is being tested, so a tilt of the spins away from that direction has no exchange field.", "The finest k-mesh has 640 points, with a smearing of 0.05 eV. The directions are compared by their free energies at that smearing. The PAW data and the cutoff, of 627 eV, are the defaults of the DFT code.", "The remaining notes are on the crystal's structure and ground state.", "The magnetic order is undecided, since the lowest states are too close to rank with confidence.", "The gap depends on the order: in r²SCAN and on the same k-points, another state, with a net moment of 14.0 μB per formula unit, has a gap that is 0.11 eV narrower."]}, "run_times": {"this_property": ["r²SCAN single point (11 atoms, 80 k-points, spin-polarised): 8 s on 16 vCPUs (Intel Xeon).", "NumPy and SciPy, dipolar sum over the spin density: 4 s on 16 vCPUs (Intel Xeon).", "r²SCAN single point with force-theorem magnetic anisotropy, continued from the converged state (11 atoms, 80 k-points, 640-point k-mesh for the non-self-consistent bands, spin-polarised): 74 s on 16 vCPUs (Intel Xeon).", "r²SCAN+SOC single point, 4 runs (11 atoms, 640 k-points, non-collinear): 2.7 to 3.5 min each on 16 vCPUs (Intel Xeon), summing to 12 min.", "Together these used 3.6 vCPU-hours."]}}